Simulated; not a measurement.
{"formula": "PdTeSe4", "space_group": "C2/m", "property": "one free layer's structure and bands, and the energy to peel it off the crystal", "method": {"name": "r²SCAN+rVV10, with HSE06 for the gap that is marked so", "program": "dft", "known_error": "In our tests its exfoliation energies lay within the wide scatter of measurements for three crystals and 35% under the one measurement for a fourth, the gaps of 11 monolayers were on average a fifth narrower than tunnelling spectra give on a substrate (which itself narrows them), and the ionisation energies of three dichalcogenides were within 0.15 eV of the usual values on a substrate, so that with the narrow gaps their affinities came out 0.4 to 0.6 eV too large, while wide-gap BN's ionisation energy was 1.5 eV too small. Those tests were all without HSE06."}, "notes": ["X lies along the layer's a, and Y along its b.", "The layer's other figures leave out spin–orbit coupling.", "The shortest contact between the crystal's layers is Se–Se.", "The layer was relaxed with about 14 Å of vacuum between its images, keeping its symmetry, and wasn't tested for distortions or unstable vibrations. Its cell is converged to about 0.3% by its stress, with any steps made between relaxations in fixed cells.", "The space group and the ground state are the bulk crystal's, as are the sizes of the errors in the later notes, though their warnings about the method hold for the layer too."], "caution": "Some of these results are doubtful; see the notes after them.", "structure": {"free_layer": {"layer_group_in_its_standard_setting": "p2/m11", "cell": {"a": 3.781, "b": 6.397, "gamma": 90.0}, "columns": ["element", "x", "y", "height_Å"], "atoms": [["Pd", 0.0, 0.0, 0.0], ["Te", 0.5, 0.5, 0.0], ["Se", 0.0, 0.3071, -1.609], ["Se", 0.5, 0.8664, -1.47], ["Se", 0.5, 0.1336, 1.47], ["Se", 0.0, 0.6929, 1.609]], "relaxed_in": "r²SCAN+rVV10"}, "bulk_crystal": {"cell": {"a": 11.929, "b": 3.797, "c": 6.528, "beta": 101.03}, "sites": [["Pd", "2a", 0, 0, 0], ["Te", "2d", 0, 0.5, 0.5], ["Se", "4i", 0.1353, 0, 0.3508], ["Se", "4i", 0.376, 0, 0.0921]], "relaxed_in": "r²SCAN+rVV10", "starting_structure": "a calculated one from the Open Quantum Materials Database"}}, "values": {"exfoliation_energy_meV_per_Å2": 22.7, "exfoliation_energy_meV_per_atom": 94, "exfoliation_energy_from_a_better_stacking_meV_per_Å2": 23.8, "layer_band_gap_eV": 0.2, "layer_gap_is_direct": true, "layer_valence_top_at": "Y", "layer_conduction_bottom_at": "Y", "layer_band_gap_hse06_eV": 0.48, "layer_band_gap_with_spin_orbit_eV": 0.17, "layer_ionisation_energy_eV": 5.28, "layer_electron_affinity_eV": 5.08, "layer_magnetic_order": "none", "layer_thickness_between_outermost_nuclei_Å": 3.22, "layer_strain_when_freed_percent": {"least": -2.0, "greatest": -0.4}, "layer_spacing_in_the_crystal_Å": 5.85, "shortest_contact_between_layers_Å": 3.56}, "ground_state": {"method": "r²SCAN+rVV10", "program": "dft", "energy_above_hull_meV_per_atom": 66, "magnetic_order": "none"}, "notes_on_the_results": {"notes": ["By an estimate from runs of rigid layers, the crystal would gain 1.2 meV/Å² by sliding its layers to another stacking.", "Where the edges lie is less sure than the gap, since other valleys may come close.", "In HSE06, by the DFT code, at the same positions and without spin–orbit coupling, the layer's gap is 0.48 eV, direct or nearly so. The crystal's gap in HSE06 is zero.", "In the DFT code's r²SCAN+rVV10, the layer's gap is 0.17 eV with spin–orbit coupling and 0.20 eV without. The gaps alone don't show whether it has inverted the bands.", "The remaining notes are on the crystal's structure and ground state.", "The crystal's relaxation began in space group P-1 with 6 atoms in the primitive cell, and ended within 0.03 Å of the higher symmetry of space group C2/m."]}, "run_times": {"this_property": ["r²SCAN+rVV10 single point, 12 runs (6 atoms): from 8 s (135 k-points, cell with vacuum) to 59 s (1,620 k-points) on 16 vCPUs, summing to 4.6 min.", "r²SCAN+rVV10 single point, 2 runs (6 atoms): 11 s (40 k-points, cell with vacuum) and 19 s (30 k-points) on 4 vCPUs (Intel Xeon).", "r²SCAN+rVV10 relaxation in a fixed cell, 4 runs (6 atoms, 135 k-points, cell with vacuum): from 8 s to 19 s (both of those: 4 steps) on 16 vCPUs, summing to 48 s.", "r²SCAN+rVV10 single point with band energies, 2 runs (6 atoms, 40 k-points, bands at 109 k-points, cell with vacuum): 6 to 8 s each on 16 vCPUs (AMD EPYC).", "r²SCAN+rVV10 single point with band energies, 2 runs (6 atoms, 40 k-points, bands at 28 k-points, cell with vacuum): 24 to 27 s each on 4 vCPUs (Intel Xeon).", "HSE06 single point with band energies, 2 runs (6 atoms, 50 k-points): 38 s (bands at 5 k-points) and 50 s (bands at 6 k-points) on 32 vCPUs (Intel Xeon).", "HSE06 single point with band energies (6 atoms, 112 k-points, bands at 8 k-points): 21 s on 16 vCPUs (AMD EPYC).", "HSE06 single point (6 atoms, 50 k-points): 20 s on 32 vCPUs (Intel Xeon).", "HSE06 single point (6 atoms, 112 k-points): 14 s on 16 vCPUs (AMD EPYC).", "r²SCAN+rVV10+SOC single point with band energies, 2 runs (6 atoms, 30 k-points): 7 s (bands at 14 k-points) and 10 s (with a search for the band edges over many further k-points) on 16 vCPUs (AMD EPYC).", "Together these used 2.8 vCPU-hours."]}}